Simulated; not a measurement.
{"formula": "Ce(SH)2Cl", "space_group": "P2_1/m", "property": "effective masses", "method": {"name": "r²SCAN without spin–orbit coupling or phonons, as the bare bands' conductivity masses, averaged over each edge's carriers at 300 K", "program": "The DFT code and BoltzTraP2 26.3.1"}, "notes": ["A carrier's mass is the harmonic mean over directions.", "The distance to the next band is the least at one k-point, among the states within 0.1 eV of the edge.", "The masses are averaged over magnetic domains.", "The moments are held in their order, which a real crystal may have lost at 300 K. Another order, even of nearly the same energy, can halve or double a heavy mass.", "Values are capped at 50 mₑ. A heavier mass is only rough, and the interpolation's noise can make it far too light.", "The remaining notes are on the crystal's structure and ground state.", "r²SCAN leaves the 4f electron of trivalent Ce at the Fermi level, which can make an insulator a metal. A partly filled 4f shell has several states in r²SCAN, and a calculation can end in one that is up to 0.1 eV per atom above the lowest.", "r²SCAN can choose the wrong magnetic order, or give one to a crystal that really has none."], "caution": "Some of these results are doubtful; see the notes after them.", "structure": {"cell": {"a": 7.761, "b": 4.376, "c": 7.754, "beta": 118.73}, "sites": [["Ce", "2e", 0.1638, 0.25, 0.3365], ["H", "2e", 0.2655, 0.25, 0.8996], ["H", "2e", 0.6048, 0.25, 0.8646], ["S", "2e", 0.1022, 0.25, 0.918], ["S", "2e", 0.5843, 0.25, 0.6827], ["Cl", "2e", 0.8077, 0.25, 0.3913]], "relaxed_in": "r²SCAN", "starting_structure": "a calculated one, made by putting other elements into a structure from the Materials Project or the Crystallography Open Database and relaxing it with the learned potential PET-OMat"}, "values": {"electron_mass_mₑ": "over 50", "electron_masses_by_direction_mₑ": {"at 12° from a": "over 50", "at 12° from the normal to the ab plane": "over 50", "along b": "over 50"}, "electron_density_of_states_mass_mₑ": 43, "effective_density_of_conduction_states_at_300_K_per_cm3": 7e+21, "distance_to_the_next_conduction_band_of_its_spin_eV": 0.0, "hole_mass_mₑ": "over 50", "hole_masses_by_direction_mₑ": {"along b": "over 50", "at 11° from a": "over 50", "at 11° from the normal to the ab plane": "over 50"}, "hole_density_of_states_mass_mₑ": 39, "effective_density_of_valence_states_at_300_K_per_cm3": 6.2e+21, "distance_to_the_next_valence_band_of_its_spin_eV": 0.0}, "ground_state": {"method": "r²SCAN", "program": "dft", "energy_above_hull_meV_per_atom": 0, "magnetic_order": "antiferromagnetic", "kind_of_order_is_decided_in_this_method": false}, "notes_on_the_results": {"notes": ["Electrons: 150 mₑ at 12° from a, 230 at 12° from the normal to the ab plane and 340 along b, with a harmonic mean of 210. Their density-of-states mass, with all bands and valleys, is 42.6 mₑ. At the edge's own wavevector, the next band of its spin lies 0.02 eV higher. Among the states within 0.1 eV of the edge, that vertical distance falls to zero.", "Holes: 430 mₑ along b, 560 at 11° from a and 730 at 11° from the normal to the ab plane, with a harmonic mean of 550. Their density-of-states mass, with all bands and valleys, is 39.2 mₑ. At the edge's own wavevector, the next band of its spin lies 0.01 eV lower. Among the states within 0.1 eV of the edge, that vertical distance falls to zero.", "The gap of these bands, 1.01 eV, is well under HSE06's, 3.66, so their edges may be other states than the real ones, or have other shapes.", "The conduction band may be cerium's 4f, which r²SCAN misplaces.", "The magnetic cell is twice as large as the crystal's primitive cell. That folds the bands, so the next band can be the same one, brought from another wavevector.", "The interpolation failed our checks on a uniform k-mesh of 144 points, so these masses are from one of 384, with any finer points near the band edges.", "The remaining notes are on the crystal's structure and ground state.", "The magnetic order is undecided, since the states that were compared may fill their orbitals differently.", "In its magnetic order, a distortion shifts atoms by up to 0.01 Å, which is averaged out in the structure that is given.", "Beside the open 4f shell of trivalent Ce, the gap in r²SCAN usually opens at the 4f levels, and one of this size was typically a third of HSE06's in our tests."], "on_the_method": {"known_error": "We have no test on magnets or on bands as narrow as its electrons' and holes', whose masses depend strongly on the functional, and whose real carriers often hop as small polarons."}}, "run_times": {"this_property": ["r²SCAN single point with band energies, 10 runs (24 atoms, 120 k-points, spin-polarised): from 50 s (bands at 2 k-points) to 2.9 min (bands at 320 k-points) on 16 vCPUs (Intel Xeon), summing to 17 min.", "BoltzTraP2, band interpolation and Boltzmann transport, 2 runs (24 atoms, 16 bands): 3 s (74 irreducible k-points) and 6 s (196 irreducible k-points) on 4 vCPUs (AMD EPYC).", "Together these used 4.4 vCPU-hours."]}}